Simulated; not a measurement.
{"formula": "La2PtO4", "space_group": "Cmce", "property": "Bader charges", "method": {"name": "r²SCAN, with Bader's analysis of the density", "program": "our DFT code", "known_error": "In our tests on over 100 crystals, our DFT code's and VASP's mean charges of an element differed by 0.01 e in the median, and by about 0.3 e at most, in perchlorates, where our DFT code's match a calculation with all the electrons."}, "notes": ["Sites are numbered by element in the order of the structure's list, and are given only where an element's atoms differ by 0.05 e or more.", "A Bader charge is not an oxidation state: in a salt it's usually smaller, and in an alloy it also counts how the atoms share the space.", "Our own script averages the atoms' charges, and gives any maximum of the density on a bond between two like atoms of a non-metal or metalloid to those atoms.", "The values leave out spin–orbit coupling.", "The remaining notes are on the crystal's structure and ground state.", "With spin–orbit coupling a gap in r²SCAN is usually too narrow, so it needn't be nearer the real one than the gap without."], "caution": "The crystal's structure or ground state is in some doubt; see the notes after the results.", "values": {"mean_charges_e": {"La": 2.11, "Pt": 0.73, "O": -1.24}, "charges_of_unlike_sites_e": {"O1": -1.35, "O2": -1.12}, "mean_basin_volumes_Å3": {"La": 18.0, "Pt": 20.3, "O": 12.6}}, "structure": {"cell": {"a": 13.118, "b": 5.709, "c": 5.706}, "sites": [["La", "8d", 0.3454, 0, 0], ["Pt", "4a", 0, 0, 0], ["O", "8e", 0.25, 0.2427, 0.25], ["O", "8f", 0, 0.1941, 0.6941]], "relaxed_in": "r²SCAN", "starting_structure": "a calculated one from the Alexandria database"}, "ground_state": {"method": "r²SCAN", "program": "our DFT code", "energy_above_hull_meV_per_atom": 36, "magnetic_order": "none"}, "notes_on_the_results": {"notes": ["The remaining notes are on the crystal's structure and ground state.", "Learned potentials relaxed some other structures of this formula and put them higher, and DFT didn't calculate them, so one may still be lower.", "In our tests on compounds of Rh, Ir, Pd, Pt or Au with oxygen or a halogen, so narrow a gap in r²SCAN was typically 45 to 65% narrower than HSE06's, which may itself be too wide."]}, "run_times": {"this_property": ["Our DFT code, r²SCAN single point with Bader charges (14 atoms, 200 k-points): 24 s on 4 vCPUs (AMD EPYC)."]}}